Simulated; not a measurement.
{"formula": "ZnMnTeO6", "space_group": "P-31c", "property": "infrared spectrum", "method": {"name": "r²SCAN+U (U = 1.7 eV on Mn), from the harmonic vibrations at Γ and the Born charges, with those charges from Berry phases, and with the electronic permittivity in HSE06", "program": "dft", "known_error": "In our tests of r²SCAN on 200 measured infrared and Raman lines of 41 crystals, half of the frequencies were within 1.6% and nine in ten within 7%, soft ones worst, but no intensity was compared with a measurement; none of those tests was on a magnet."}, "notes": ["In our tests HSE06's electronic permittivity was 5% below the measured one in MnO, and 7 to 25% below PBEsol+U's in four oxides.", "By symmetry, the optical modes are 3A1g + 8Eg, seen in Raman spectra alone; 5A2u + 9Eu, seen in infrared spectra alone; and 4A1u + 5A2g, seen in neither.", "Only a few kinds of bond are examined in naming a mode's motion, so it may also stretch others.", "The magnetic order has less symmetry than the atoms, and the modes are averaged over its domains, so any splitting that it causes is left out.", "The lines are at their harmonic, transverse frequencies. Stability away from Γ wasn't calculated. Intensities are areas, averaged over directions and for a mole of the formula as it's written. A relative one has the largest as 100, and is null where symmetry forbids the line. Brackets give the direction of the field that is absorbed. Only the main shares of the kinetic energy are given.", "The values leave out spin–orbit coupling.", "The remaining notes are on the crystal's structure and ground state.", "In our tests on oxides, the gap in r²SCAN with a U missed measured ones by 0.5 eV on average, and was about as often too wide as too narrow.", "r²SCAN+U can choose the wrong magnetic order, or give one to a crystal that really has none."], "values": {"infrared_active_lines": 14, "strongest_line_cm-1": 504, "its_intensity_km_per_mol": 3001, "total_intensity_km_per_mol": 6857, "highest_polar_longitudinal_frequency_cm-1": 743, "lines": [{"frequency_cm-1": 75, "symmetry": "Eg", "relative_intensity": null, "raman_active": true, "kinetic_energy": "Te 47%, O 32%, Mn 20%"}, {"frequency_cm-1": 128, "symmetry": "Eu (⊥ c)", "relative_intensity": 0, "raman_active": false, "kinetic_energy": "Zn 98%"}, {"frequency_cm-1": 142, "symmetry": "A2u (∥ c)", "relative_intensity": 8, "raman_active": false, "kinetic_energy": "Zn 78%"}, {"frequency_cm-1": 144, "symmetry": "A2g", "relative_intensity": null, "raman_active": false, "kinetic_energy": "Te 77%, O 20%"}, {"frequency_cm-1": 150, "symmetry": "Eu (⊥ c)", "relative_intensity": 8, "raman_active": false, "kinetic_energy": "Zn 81%"}, {"frequency_cm-1": 191, "symmetry": "A1u", "relative_intensity": null, "raman_active": false, "kinetic_energy": "Zn 99%"}, {"frequency_cm-1": 197, "symmetry": "A2u (∥ c)", "relative_intensity": 0, "raman_active": false, "kinetic_energy": "Te 45%, Mn 41%"}, {"frequency_cm-1": 198, "symmetry": "A2g", "relative_intensity": null, "raman_active": false, "kinetic_energy": "Mn 70%, O 20%"}, {"frequency_cm-1": 247, "symmetry": "Eu (⊥ c)", "relative_intensity": 1, "raman_active": false, "kinetic_energy": "O 97%"}, {"frequency_cm-1": 295, "symmetry": "Eg", "relative_intensity": null, "raman_active": true, "kinetic_energy": "O 93%"}, {"frequency_cm-1": 295, "symmetry": "A2u (∥ c)", "relative_intensity": 0, "raman_active": false, "kinetic_energy": "O 85%"}, {"frequency_cm-1": 325, "symmetry": "A2g", "relative_intensity": null, "raman_active": false, "kinetic_energy": "O 94%"}, {"frequency_cm-1": 343, "symmetry": "Eu (⊥ c)", "relative_intensity": 35, "raman_active": false, "kinetic_energy": "O 71%, Te 28%"}, {"frequency_cm-1": 361, "symmetry": "Eg", "relative_intensity": null, "raman_active": true, "kinetic_energy": "O 62%, Te 33%"}, {"frequency_cm-1": 381, "symmetry": "A1u", "relative_intensity": null, "raman_active": false, "kinetic_energy": "O 100%"}, {"frequency_cm-1": 396, "symmetry": "Eu (⊥ c)", "relative_intensity": 0, "raman_active": false, "kinetic_energy": "Mn 51%, O 32%, Te 16%"}, {"frequency_cm-1": 409, "symmetry": "Eg", "relative_intensity": null, "raman_active": true, "kinetic_energy": "Mn 49%, O 44%"}, {"frequency_cm-1": 410, "symmetry": "A1g", "relative_intensity": null, "raman_active": true, "kinetic_energy": "O 100%"}, {"frequency_cm-1": 504, "symmetry": "Eu (⊥ c)", "relative_intensity": 100, "raman_active": false, "kinetic_energy": "O 79%, Mn 20%", "motion": "stretches Mn–O"}, {"frequency_cm-1": 505, "symmetry": "Eg", "relative_intensity": null, "raman_active": true, "kinetic_energy": "O 89%", "motion": "stretches Mn–O"}, {"frequency_cm-1": 524, "symmetry": "Eg", "relative_intensity": null, "raman_active": true, "kinetic_energy": "O 93%", "motion": "stretches Mn–O"}, {"frequency_cm-1": 533, "symmetry": "Eu (⊥ c)", "relative_intensity": 33, "raman_active": false, "kinetic_energy": "O 96%", "motion": "stretches Mn–O"}, {"frequency_cm-1": 564, "symmetry": "A2g", "relative_intensity": null, "raman_active": false, "kinetic_energy": "O 92%", "motion": "stretches Mn–O and Te–O"}, {"frequency_cm-1": 570, "symmetry": "A2u (∥ c)", "relative_intensity": 8, "raman_active": false, "kinetic_energy": "O 84%, Mn 16%", "motion": "stretches Mn–O"}, {"frequency_cm-1": 592, "symmetry": "Eg", "relative_intensity": null, "raman_active": true, "kinetic_energy": "O 94%", "motion": "stretches Te–O"}, {"frequency_cm-1": 605, "symmetry": "Eu (⊥ c)", "relative_intensity": 5, "raman_active": false, "kinetic_energy": "O 97%", "motion": "stretches Te–O"}, {"frequency_cm-1": 625, "symmetry": "A2u (∥ c)", "relative_intensity": 22, "raman_active": false, "kinetic_energy": "O 75%", "motion": "stretches Te–O"}, {"frequency_cm-1": 627, "symmetry": "A1g", "relative_intensity": null, "raman_active": true, "kinetic_energy": "O 100%", "motion": "stretches Mn–O"}, {"frequency_cm-1": 630, "symmetry": "A1u", "relative_intensity": null, "raman_active": false, "kinetic_energy": "O 100%", "motion": "stretches Mn–O"}, {"frequency_cm-1": 669, "symmetry": "Eg", "relative_intensity": null, "raman_active": true, "kinetic_energy": "O 93%", "motion": "stretches Te–O"}, {"frequency_cm-1": 683, "symmetry": "A1u", "relative_intensity": null, "raman_active": false, "kinetic_energy": "O 100%", "motion": "stretches Te–O"}, {"frequency_cm-1": 690, "symmetry": "Eu (⊥ c)", "relative_intensity": 6, "raman_active": false, "kinetic_energy": "O 93%", "motion": "stretches Te–O"}, {"frequency_cm-1": 690, "symmetry": "A1g", "relative_intensity": null, "raman_active": true, "kinetic_energy": "O 100%", "motion": "stretches Te–O"}, {"frequency_cm-1": 723, "symmetry": "A2g", "relative_intensity": null, "raman_active": false, "kinetic_energy": "O 74%, Mn 15%", "motion": "stretches Mn–O and Te–O"}]}, "structure": {"cell": {"a": 4.981, "c": 8.979}, "sites": [["Zn", "2b", 0, 0, 0], ["Mn", "2c", "1/3", "2/3", 0.25], ["Te", "2d", "2/3", "1/3", 0.25], ["O", "12i", 0.0042, 0.3584, 0.1342]], "relaxed_in": "r²SCAN+U (U = 1.7 eV on Mn)", "starting_structure": "a calculated one from the Alexandria database"}, "ground_state": {"method": "r²SCAN+U", "program": "dft", "energy_above_hull_meV_per_atom": 0, "magnetic_order": "antiferromagnetic"}, "notes_on_the_results": {"notes": ["The Born charges, as means over directions and each element's atoms, are 2.86 for Zn, 3.85 for Mn, 5.05 for Te and −1.96 for O. A line's dipole needn't follow from the mean Born charges, since their principal values run from 2.35 to 4.59 for Mn, from 2.90 to 6.13 for Te and from −3.02 to −0.96 for O."]}, "run_times": {"this_property": ["r²SCAN+U finite-difference Γ-point phonons with their ground state (36 atoms, 54 k-points, spin-polarised): 10 min on 16 vCPUs (AMD EPYC).", "r²SCAN+U single point with Berry-phase polarisation, 28 runs (36 atoms, 96 k-points, spin-polarised): 24 to 85 s each on 16 vCPUs, summing to 31 min.", "HSE06 single point (36 atoms, 12 k-points, spin-polarised): 55 s on 16 vCPUs (AMD EPYC).", "HSE06 DFPT permittivity and Born charges with their ground state (36 atoms, 12 k-points, further k-points of its own for the field's response, spin-polarised): 11 min on 32 vCPUs (Intel Xeon).", "Together these used 17 vCPU-hours."]}}